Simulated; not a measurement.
{"formula": "NaLiCaBr4", "space_group": "Imma", "property": "orbital make-up of the electronic states", "method": {"name": "r²SCAN+rVV10, with Löwdin's projections of the states", "program": "our DFT code", "known_error": "In our tests on 61 crystals, our DFT code and VASP agreed within 0.05 eV on a centre and 1 point on a share nine times in ten, but another choice of orbitals often changes a share by 10 to 60% of itself, and typically moves a centre by 0.1 eV, or by 0.3 for an early metal's d and 0.7 for a metal's p."}, "notes": ["Our DFT code projects the states on free atoms' orbitals, made orthogonal by Löwdin's method, and our own script averages over energy, so counts and shares are approximate.", "A shell's centre is the mean energy of the middle 80% of its filled states, over all its element's atoms, and its marks are the means around their 10% and 90% points. Its count includes its share of the bonds, so a formally empty shell has one too.", "Energies are from the valence-band top, and states are counted down to −17 eV. A shell may have gaps between its marks, so its centre is a mean and needn't be a level. Weight in a distant band can pull a mark far out, and the centre too.", "The shares of the highest filled and the lowest empty state are means over any states that are degenerate with them. Those within 0.3 eV can differ, since a flatter band nearby can outweigh that state.", "The rest of the states lies in shells that aren't named, such as most elements' outer s, or in no orbital, as between the atoms. At the lowest empty state it is so large that the named shells are a poor description. Most metals' empty p shells aren't projected on, so their neighbours' counts and shares take in part of that weight.", "The empty d shell of Ca is projected on for the shares, and not for the counts.", "The d shell of Ca is wide enough to take in part of the neighbours' states, so its weight in the filled states can be too high.", "These states are calculated without spin–orbit coupling, which would split Br 4p.", "The remaining notes are on the crystal's structure and ground state.", "The gap of a halide in r²SCAN+rVV10 is typically 25 to 35% too narrow, by our tests."], "structure": {"cell": {"a": 8.132, "b": 8.394, "c": 11.669}, "sites": [["Na", "4c", 0.25, 0.25, 0.25], ["Li", "4e", 0, 0.25, 0.6393], ["Ca", "4a", 0, 0, 0], ["Br", "8h", 0, 0.0036, 0.2451], ["Br", "8i", 0.2466, 0.25, 0.9985]], "relaxed_in": "r²SCAN+rVV10", "starting_structure": "a calculated one from the Alexandria database"}, "values": {"filled_shells": {"Br 4p": {"electrons_per_atom": 5.7, "centre_eV": -1.17, "lower_mark_eV": -2.1, "upper_mark_eV": -0.4}}, "shares_within_0.3_eV_of_the_valence_band_top_percent": {"Br 4p": 99, "Ca 3d": 1, "the rest": 1}, "shares_within_0.3_eV_of_the_conduction_band_bottom_percent": {"Ca 3d": 78, "Br 4p": 4, "the rest": 18}, "shares_of_the_highest_filled_state_percent": {"Br 4p": 100}, "shares_of_the_lowest_empty_state_percent": {"Ca 3d": 29, "Br 4p": 2, "the rest": 69}}, "ground_state": {"method": "r²SCAN+rVV10", "program": "our DFT code", "energy_above_hull_meV_per_atom": 12, "magnetic_order": "none"}, "run_times": {"this_property": ["Our DFT code, r²SCAN+rVV10 single point with density of states, 2 runs (14 atoms, 5×5×5 k-mesh, 10×10×10 k-mesh for the density of states): 53 s each on 16 vCPUs (Intel Xeon).", "Of these, the runs added for the analysis of the shells (methods run: r²SCAN+rVV10) used 14 vCPU-minutes.", "Of these, the runs added for the analysis of the band edges (methods run: r²SCAN+rVV10) used 14 vCPU-minutes.", "A calculation may also rest on runs that weren't added for it."]}}